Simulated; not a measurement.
{"formula": "LaAuGa3", "space_group": "I4mm", "property": "plasma frequency and Fermi velocity", "method": {"name": "r²SCAN", "program": "The DFT code and BoltzTraP2 26.3.1", "known_error": "In our tests on 28 metals, its plasma frequencies missed the measured ones by 13% in the median and were mostly too high, most of all in the magnets Fe and FeSn, at 1.7 and 2.6 times the measured."}, "notes": ["BoltzTraP2 interpolated the bands from 180 irreducible k-points. The sums over the Fermi surface are at 300 K, without spin–orbit coupling. The plasma frequency is Drude's, unscreened. All electrons are taken to have one mean free path λ, which isn't calculated. Correlations that make electrons heavier are left out."], "caution": "The crystal's structure or ground state is in some doubt; see the notes after the results.", "values": {"plasma_frequency_eV": 4.24, "rms_fermi_velocity_1e5_m_per_s": 7.48, "resistivity_times_mean_free_path_1e-16_ohm_m2": 21.7, "lowest_plasma_frequency_eV": 4.02, "highest_plasma_frequency_eV": 4.35, "resistivity_times_mean_free_path_along_best_axis_1e-16_ohm_m2": 20.7, "resistivity_times_mean_free_path_along_worst_axis_1e-16_ohm_m2": 23.9}, "structure": {"cell": {"a": 4.38, "c": 10.706}, "sites": [["La", "2a", 0, 0, 0], ["Au", "2a", 0, 0, 0.3616], ["Ga", "2a", 0, 0, 0.5962], ["Ga", "4b", 0, 0.5, 0.2365]], "relaxed_in": "r²SCAN", "starting_structure": "a calculated one from the Alexandria database"}, "ground_state": {"method": "r²SCAN", "program": "dft", "energy_above_hull_meV_per_atom": 0, "magnetic_order": "none"}, "notes_on_the_results": {"notes": ["The plasma frequency is 4.35 eV in the ab plane and 4.02 along c, with a root mean square of 4.24. On their own k-mesh, these sums have 0.25 states per eV and atom at the Fermi level.", "The resistivity times λ is 20.7 × 10⁻¹⁶ Ω m² in the ab plane and 23.9 along c, with a harmonic mean of 21.7.", "The remaining notes are on the crystal's structure and ground state.", "Learned potentials relaxed some other structures of this formula and put them higher, and DFT didn't calculate them, so one may still be lower."]}, "run_times": {"this_property": ["r²SCAN single point with band energies, 3 runs (5 atoms, 512 k-points): from 18 s (bands at 89 k-points) to 29 s (bands at 320 k-points) on 4 vCPUs (AMD EPYC), summing to 70 s.", "BoltzTraP2, band interpolation and Boltzmann transport, 2 runs (5 atoms, 4 bands): 8 s (89 irreducible k-points) and 9 s (180 irreducible k-points) on 4 vCPUs (AMD EPYC).", "Together these used 5.8 vCPU-minutes."]}}